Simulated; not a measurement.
{"series": "Ions by the loss of X from Ru(OH)X, in the gas", "what_changes": "the ligand X", "about": "These values are gathered from the members' own records, and the series may have further members that aren't given here. A pair of members is compared in the methods that have both. The methods disagree on it if two put it in opposite orders, each by more than any stated margin, and it's otherwise too close to tell if one is within that margin. Signs are counted likewise. A percentage is null where the mean size is within the margin. Agreement between methods doesn't show that they're right.", "quantities": [{"quantity": "the threshold at 0 K of dissociative attachment, with the electron on what is lost, in eV", "methods_and_checks": ["A threshold is the least energy that an electron has to bring for the parts at rest, with no barrier or resonance calculated, and a negative one means that the step gives out energy. Single points in PySCF, in a triple-zeta basis with diffuse functions (quadruple zeta for CCSD(T)), on ωB97X-D3(BJ) structures, with a shared spin–orbit shift and, unless the value is vertical, zero-point energy. A member may never have been made. Each ion has the lowest form that any start reached. Other isomers weren't searched for, and may lie lower. Thresholds of attachment aren't checked against measurements."], "members": [{"member": "e⁻ + RuF(OH) → Ru(OH) + F⁻ (X = F)", "ωB97M-V": 1.7, "PBE0-D3(BJ)": 1.86, "r²SCAN-D4": 2.02, "B2GP-PLYP-D3(BJ)": 1.77, "CCSD(T)": 1.92}, {"member": "e⁻ + RuCl(OH) → Ru(OH) + Cl⁻ (X = Cl)", "ωB97M-V": 0.54, "PBE0-D3(BJ)": 0.72, "r²SCAN-D4": 0.81, "B2GP-PLYP-D3(BJ)": 0.68, "CCSD(T)": 0.79}, {"member": "e⁻ + Ru(OH)2 → Ru(OH) + OH⁻ (X = OH, hydroxo)", "ωB97M-V": 2.17, "PBE0-D3(BJ)": 2.37, "r²SCAN-D4": 2.47, "B2GP-PLYP-D3(BJ)": 2.26, "CCSD(T)": 2.36}], "agreement": {"margin": 0.05, "all methods": {"on_each_member's_sign": {"agree": 3, "disagree": 0}, "on_each_pair's_order": {"agree": 3, "disagree": 0}}, "PBE0-D3(BJ) against ωB97M-V": {"on_each_member's_sign": {"agree": 3, "disagree": 0}, "on_each_pair's_order": {"agree": 3, "disagree": 0}, "mean_difference": 0.18, "mean_absolute_difference_as_percent_of_the_mean_size": 12.2, "mean_absolute_difference_in_changes_between_members_as_percent_of_their_mean_size": 2.5}, "r²SCAN-D4 against ωB97M-V": {"on_each_member's_sign": {"agree": 3, "disagree": 0}, "on_each_pair's_order": {"agree": 3, "disagree": 0}, "mean_difference": 0.297, "mean_absolute_difference_as_percent_of_the_mean_size": 20.2, "mean_absolute_difference_in_changes_between_members_as_percent_of_their_mean_size": 3.1}, "B2GP-PLYP-D3(BJ) against ωB97M-V": {"on_each_member's_sign": {"agree": 3, "disagree": 0}, "on_each_pair's_order": {"agree": 3, "disagree": 0}, "mean_difference": 0.1, "mean_absolute_difference_as_percent_of_the_mean_size": 6.8, "mean_absolute_difference_in_changes_between_members_as_percent_of_their_mean_size": 4.3}, "CCSD(T) against ωB97M-V": {"on_each_member's_sign": {"agree": 3, "disagree": 0}, "on_each_pair's_order": {"agree": 3, "disagree": 0}, "mean_difference": 0.22, "mean_absolute_difference_as_percent_of_the_mean_size": 15.0, "mean_absolute_difference_in_changes_between_members_as_percent_of_their_mean_size": 3.7}}}, {"quantity": "the threshold at 0 K of dissociative ionisation, in eV", "methods_and_checks": ["A threshold is the least energy that an electron has to bring for the parts at rest, with no barrier or resonance calculated, and a negative one means that the step gives out energy. Single points in PySCF, in a triple-zeta basis with diffuse functions (quadruple zeta for CCSD(T)), on ωB97X-D3(BJ) structures, with a shared spin–orbit shift and, unless the value is vertical, zero-point energy. A member may never have been made. Each ion has the lowest form that any start reached. Other isomers weren't searched for, and may lie lower. The check that follows covers only the members that are marked as within it. On 16 measured thresholds of dissociative ionisation (of halomethanes, three hydrides and three carbonyls), ωB97M-V is off by a mean of 0.25 eV (2.1%), which passes the limit of 3% that was set beforehand, as do its trends."], "members": [{"member": "e⁻ + RuF(OH) → Ru(OH)⁺ + F + 2 e⁻ (X = F)", "ωB97M-V": 12.72, "PBE0-D3(BJ)": 12.7, "r²SCAN-D4": 12.93, "B2GP-PLYP-D3(BJ)": 12.74, "CCSD(T)": 12.86}, {"member": "e⁻ + RuCl(OH) → Ru(OH)⁺ + Cl + 2 e⁻ (X = Cl)", "ωB97M-V": 11.8, "PBE0-D3(BJ)": 11.87, "r²SCAN-D4": 12.0, "B2GP-PLYP-D3(BJ)": 11.81, "CCSD(T)": 11.9}, {"member": "e⁻ + Ru(OH)2 → Ru(OH)⁺ + OH + 2 e⁻ (X = OH, hydroxo)", "ωB97M-V": 11.56, "PBE0-D3(BJ)": 11.56, "r²SCAN-D4": 11.71, "B2GP-PLYP-D3(BJ)": 11.62, "CCSD(T)": 11.74}], "agreement": {"margin": 0.05, "all methods": {"on_each_member's_sign": {"agree": 3, "disagree": 0}, "on_each_pair's_order": {"agree": 3, "disagree": 0}}, "PBE0-D3(BJ) against ωB97M-V": {"on_each_member's_sign": {"agree": 3, "disagree": 0}, "on_each_pair's_order": {"agree": 3, "disagree": 0}, "mean_difference": 0.0167, "mean_absolute_difference_as_percent_of_the_mean_size": 0.2, "mean_absolute_difference_in_changes_between_members_as_percent_of_their_mean_size": 7.8}, "r²SCAN-D4 against ωB97M-V": {"on_each_member's_sign": {"agree": 3, "disagree": 0}, "on_each_pair's_order": {"agree": 3, "disagree": 0}, "mean_difference": 0.187, "mean_absolute_difference_as_percent_of_the_mean_size": 1.6, "mean_absolute_difference_in_changes_between_members_as_percent_of_their_mean_size": 5.2}, "B2GP-PLYP-D3(BJ) against ωB97M-V": {"on_each_member's_sign": {"agree": 3, "disagree": 0}, "on_each_pair's_order": {"agree": 3, "disagree": 0}, "mean_difference": 0.03, "mean_absolute_difference_as_percent_of_the_mean_size": 0.2, "mean_absolute_difference_in_changes_between_members_as_percent_of_their_mean_size": 4.3}, "CCSD(T) against ωB97M-V": {"on_each_member's_sign": {"agree": 3, "disagree": 0}, "on_each_pair's_order": {"agree": 3, "disagree": 0}, "mean_difference": 0.14, "mean_absolute_difference_as_percent_of_the_mean_size": 1.2, "mean_absolute_difference_in_changes_between_members_as_percent_of_their_mean_size": 6.9}}}, {"quantity": "the threshold at 0 K of dissociative attachment, with the electron on what remains, in eV", "methods_and_checks": ["A threshold is the least energy that an electron has to bring for the parts at rest, with no barrier or resonance calculated, and a negative one means that the step gives out energy. Single points in PySCF, in a triple-zeta basis with diffuse functions (quadruple zeta for CCSD(T)), on ωB97X-D3(BJ) structures, with a shared spin–orbit shift and, unless the value is vertical, zero-point energy. A member may never have been made. Each ion has the lowest form that any start reached. Other isomers weren't searched for, and may lie lower. Thresholds of attachment aren't checked against measurements."], "members": [{"member": "e⁻ + RuF(OH) → Ru(OH)⁻ + F (X = F)", "note": "The triplet of Ru(OH)⁻ lies too close to its quintet to be sure of its spin.", "ωB97M-V": 4.2, "PBE0-D3(BJ)": 4.18, "r²SCAN-D4": 4.26, "B2GP-PLYP-D3(BJ)": 4.14, "CCSD(T)": 4.03}, {"member": "e⁻ + RuCl(OH) → Ru(OH)⁻ + Cl (X = Cl)", "note": "The triplet of Ru(OH)⁻ lies too close to its quintet to be sure of its spin.", "ωB97M-V": 3.28, "PBE0-D3(BJ)": 3.35, "r²SCAN-D4": 3.33, "B2GP-PLYP-D3(BJ)": 3.2, "CCSD(T)": 3.07}, {"member": "e⁻ + Ru(OH)2 → Ru(OH)⁻ + OH (X = OH, hydroxo)", "note": "The triplet of Ru(OH)⁻ lies too close to its quintet to be sure of its spin.", "ωB97M-V": 3.03, "PBE0-D3(BJ)": 3.05, "r²SCAN-D4": 3.03, "B2GP-PLYP-D3(BJ)": 3.01, "CCSD(T)": 2.9}], "agreement": {"margin": 0.05, "all methods": {"on_each_member's_sign": {"agree": 3, "disagree": 0}, "on_each_pair's_order": {"agree": 3, "disagree": 0}}, "PBE0-D3(BJ) against ωB97M-V": {"on_each_member's_sign": {"agree": 3, "disagree": 0}, "on_each_pair's_order": {"agree": 3, "disagree": 0}, "mean_difference": 0.0233, "mean_absolute_difference_as_percent_of_the_mean_size": 1.0, "mean_absolute_difference_in_changes_between_members_as_percent_of_their_mean_size": 7.7}, "r²SCAN-D4 against ωB97M-V": {"on_each_member's_sign": {"agree": 3, "disagree": 0}, "on_each_pair's_order": {"agree": 3, "disagree": 0}, "mean_difference": 0.0367, "mean_absolute_difference_as_percent_of_the_mean_size": 1.0, "mean_absolute_difference_in_changes_between_members_as_percent_of_their_mean_size": 5.1}, "B2GP-PLYP-D3(BJ) against ωB97M-V": {"on_each_member's_sign": {"agree": 3, "disagree": 0}, "on_each_pair's_order": {"agree": 3, "disagree": 0}, "mean_difference": -0.0533, "mean_absolute_difference_as_percent_of_the_mean_size": 1.5, "mean_absolute_difference_in_changes_between_members_as_percent_of_their_mean_size": 5.1}, "CCSD(T) against ωB97M-V": {"on_each_member's_sign": {"agree": 3, "disagree": 0}, "on_each_pair's_order": {"agree": 3, "disagree": 0}, "mean_difference": -0.17, "mean_absolute_difference_as_percent_of_the_mean_size": 4.9, "mean_absolute_difference_in_changes_between_members_as_percent_of_their_mean_size": 6.8}}}]}